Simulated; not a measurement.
{"formula": "Sc6Mg5Ga", "space_group": "Cmmm", "property": "plasma frequency and Fermi velocity", "method": {"name": "r²SCAN", "program": "The DFT code and BoltzTraP2 26.3.1", "known_error": "In our tests on 28 metals, its plasma frequencies missed the measured ones by 13% in the median and were mostly too high, most of all in the magnets Fe and FeSn, at 1.7 and 2.6 times the measured."}, "notes": ["BoltzTraP2 interpolated the bands from 2290 irreducible k-points. The sums over the Fermi surface are at 300 K, without spin–orbit coupling. The plasma frequency is Drude's, unscreened. All electrons are taken to have one mean free path λ, which isn't calculated. Correlations that make electrons heavier are left out.", "These are the figures of the magnetic order that is given, and can change much with that order."], "caution": "The crystal's structure or ground state is in some doubt; see the notes after the results.", "structure": {"cell": {"a": 5.013, "b": 15.08, "c": 7.08}, "sites": [["Sc", "4k", 0, 0, 0.263], ["Sc", "8n", 0, 0.3404, 0.2579], ["Mg", "2b", 0.5, 0, 0], ["Mg", "4i", 0, 0.1688, 0], ["Mg", "4j", 0, 0.1737, 0.5], ["Ga", "2c", 0.5, 0, 0.5]], "relaxed_in": "r²SCAN", "starting_structure": "a calculated one from the Alexandria database"}, "values": {"plasma_frequency_eV": 3.03, "rms_fermi_velocity_1e5_m_per_s": 2.92, "resistivity_times_mean_free_path_1e-16_ohm_m2": 17.3, "lowest_plasma_frequency_eV": 2.71, "highest_plasma_frequency_eV": 3.34, "resistivity_times_mean_free_path_along_best_axis_1e-16_ohm_m2": 14.3, "resistivity_times_mean_free_path_along_worst_axis_1e-16_ohm_m2": 21.6, "spin_polarisation_of_current_percent": -3}, "ground_state": {"method": "r²SCAN", "program": "dft", "energy_above_hull_meV_per_atom": 16, "magnetic_order": "ferromagnetic", "kind_of_order_is_decided_in_this_method": false}, "notes_on_the_results": {"notes": ["The plasma frequency is 3.34 eV along a, 3.01 along b and 2.71 along c, with a root mean square of 3.03.", "The resistivity times λ is 14.3 × 10⁻¹⁶ Ω m² along a, 17.6 along b and 21.6 along c, with a harmonic mean of 17.3.", "The mean plasma frequency is 2.11 eV for the majority spin and 2.17 eV for the minority spin, which add in squares. In these sums the two spins have 0.44 and 0.48 states per eV and atom, with root-mean-square velocities of 2.96 and 2.89 × 10⁵ m/s. With one relaxation time, the current's spin polarisation is 3%, in favour of the minority spin.", "The remaining notes are on the crystal's structure and ground state.", "The magnetic order is undecided, since the lowest states are too close to rank with confidence. DFT often gives a metal weak moments that the real one lacks, so this one's may not be real."]}, "run_times": {"this_property": ["r²SCAN single point with band energies, 11 runs (12 atoms, 320 k-points, spin-polarised): from 33 s (bands at 60 k-points) to 76 s (bands at 910 k-points) on 16 vCPUs (AMD EPYC), summing to 11 min.", "BoltzTraP2, band interpolation and Boltzmann transport, 5 runs (12 atoms, 17 bands): from 6 s (60 irreducible k-points) to 40 s (2,290 irreducible k-points) on 4 vCPUs (AMD EPYC), summing to 71 s.", "Together these used 3.0 vCPU-hours."]}}